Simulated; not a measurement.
{"formula": "SrWN3", "space_group": "P1", "property": "electronic permittivity and Born charges", "method": {"name": "HSE06 perturbation theory, with the ions held, on the structure from r²SCAN", "program": "our DFT code", "known_error": "In our tests of HSE06 on 19 crystals without moments, the electronic permittivity was typically 2% from the measured one, and at worst 35% too low."}, "notes": ["The indices and the reflectance, at normal incidence, hold well below the gap and above the vibrations, and the polarisability is by Clausius and Mossotti's relation. A single permittivity is a mean over directions, and the single index and the reflectance follow from the mean electronic permittivity. The principal indices are listed lowest first, and the birefringence is their spread.", "Tensors have x along a and y in the plane of a and b, and a Born tensor is that of the atom at its site's listed position, with a row for each direction of the field. An element's sites are numbered in the structure's order.", "The structure's stability wasn't tested in HSE06.", "The values leave out spin–orbit coupling.", "The remaining notes are on the crystal's structure and ground state.", "The gap in r²SCAN is typically 20 to 30% too narrow, by our tests."], "caution": "Some of these results are doubtful; see the notes after them.", "structure": {"cell": {"a": 3.666, "b": 6.343, "c": 6.63, "alpha": 110.07, "beta": 96.37, "gamma": 91.06}, "sites": [["Sr", "1a", 0, 0, 0], ["Sr", "1a", 0.063, 0.531, 0.4702], ["W", "1a", 0.4754, 0.5088, 0.9824], ["W", "1a", 0.5509, 0.0313, 0.477], ["N", "1a", 0.068, 0.101, 0.4238], ["N", "1a", 0.5142, 0.3341, 0.1436], ["N", "1a", 0.5217, 0.8064, 0.1672], ["N", "1a", 0.5648, 0.8615, 0.6422], ["N", "1a", 0.6461, 0.3712, 0.6832], ["N", "1a", 0.9494, 0.4867, 0.8472]], "relaxed_in": "r²SCAN", "starting_structure": "a calculated one from the Materials Project"}, "values": {"electronic_permittivity": 6.58, "refractive_index": 2.57, "principal_refractive_indices": [2.287, 2.639, 2.748], "birefringence": 0.461, "reflectance_below_the_gap": 0.193, "electronic_polarisability_Å3_per_formula_unit": 11.2, "electronic_permittivity_tensor": [[7.45, -0.07, 0.3], [-0.07, 5.85, 0.85], [0.3, 0.85, 6.45]], "born_charges_e": [{"site": "Sr1", "mean": 2.64, "tensor": [[2.3, 0.06, 0.26], [-0.05, 3.1, -0.58], [0.09, -0.24, 2.53]]}, {"site": "Sr2", "mean": 2.64, "tensor": [[2.41, -0.13, -0.06], [0.12, 2.89, -0.38], [-0.06, -0.48, 2.61]]}, {"site": "W1", "mean": 4.24, "tensor": [[4.93, -0.24, 0.51], [0.28, 3.76, 0.79], [0.29, 0.81, 4.02]]}, {"site": "W2", "mean": 5.87, "tensor": [[7.7, -0.24, 0.38], [-0.85, 4.24, 1.59], [-0.15, 1.35, 5.68]]}, {"site": "N1", "mean": -3.67, "tensor": [[-6.8, 0.45, -0.29], [0.61, -2.11, -0.15], [-0.12, -0.33, -2.09]]}, {"site": "N2", "mean": -2.26, "tensor": [[-1.7, 0.12, -0.26], [0.01, -3.11, 1.14], [-0.06, 0.79, -1.97]]}, {"site": "N3", "mean": -3.12, "tensor": [[-1.75, -0.01, 0.01], [0.01, -3.41, -2.21], [0.02, -2.24, -4.21]]}, {"site": "N4", "mean": -2.16, "tensor": [[-1.29, 0.12, -0.2], [-0.05, -2.81, 0.75], [-0.05, 0.89, -2.38]]}, {"site": "N5", "mean": -2.18, "tensor": [[-1.5, -0.24, -0.1], [0.54, -1.77, -1.07], [0.88, -1.2, -3.26]]}, {"site": "N6", "mean": -2.0, "tensor": [[-4.31, 0.11, -0.25], [-0.64, -0.77, 0.11], [-0.83, 0.64, -0.92]]}]}, "ground_state": {"method": "r²SCAN", "program": "our DFT code", "energy_above_hull_meV_per_atom": 51, "magnetic_order": "none"}, "notes_on_the_results": {"notes": ["Where the gap without exact exchange is narrow or closed, as it is here, HSE06's electronic permittivity can be far off.", "The remaining notes are on the crystal's structure and ground state.", "An estimate puts this formula's other structure higher. It rests on a stored DFT result in VASP's r²SCAN+rVV10, shifted by a fit to the scale of our DFT code's r²SCAN. Only the shift depends on a structure that a learned potential relaxed."]}, "run_times": {"this_property": ["Our DFT code, HSE06 single point (10 atoms, 36 k-points): 13 s on 16 vCPUs (AMD EPYC).", "Our DFT code, HSE06 DFPT permittivity and Born charges with their ground state (10 atoms, 36 k-points, further k-points of its own for the field's response): 2.7 min on 16 vCPUs (AMD EPYC).", "Together these used 47 vCPU-minutes."]}}